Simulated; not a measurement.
{"formula": "NaYbP2S6", "space_group": "P-1", "property": "Bader charges", "method": {"name": "r²SCAN+rVV10, with Bader's analysis of the density", "program": "our DFT code", "known_error": "In our tests on over 100 crystals, our DFT code's and VASP's mean charges of an element differed by 0.01 e in the median, and by about 0.3 e at most, in perchlorates, where our DFT code's match a calculation with all the electrons."}, "notes": ["Sites are numbered by element in the order of the structure's list, and are given only where an element's atoms differ by 0.05 e or more.", "A Bader charge is not an oxidation state: in a salt it's usually smaller, and in an alloy it also counts how the atoms share the space.", "Our own script averages the atoms' charges, and gives any maximum of the density on a bond between two like atoms of a non-metal or metalloid to those atoms.", "Electrons between the atoms, as in an electride, count as an atom's unless the density has a maximum there.", "The values leave out spin–orbit coupling.", "The remaining notes are on the crystal's structure and ground state.", "r²SCAN binds trivalent Yb too weakly, by about 0.6 eV for each Yb atom beyond its usual error, and divalent YbCl₂ by 0.4, in our tests against measurement. It also puts Yb's filled 4f levels too high, which narrows the gap of a compound of divalent Yb or closes it."], "caution": "The crystal's structure or ground state is in some doubt; see the notes after the results.", "values": {"mean_charges_e": {"Na": 0.88, "Yb": 1.66, "P": 1.42, "S": -0.9}, "charges_of_unlike_sites_e": {"P1": 1.55, "P2": 1.29, "S1": -0.95, "S2": -0.97, "S3": -0.94, "S4": -0.98, "S5": -0.61, "S6": -0.93}, "mean_basin_volumes_Å3": {"Na": 10.2, "Yb": 16.0, "P": 10.6, "S": 30.5}}, "structure": {"cell": {"a": 6.693, "b": 7.261, "c": 9.741, "alpha": 88.62, "beta": 77.33, "gamma": 88.92}, "sites": [["Na", "2i", 0.0148, 0.3806, 0.2903], ["Yb", "2i", 0.4286, 0.1221, 0.7148], ["P", "2i", 0.2887, 0.0694, 0.0671], ["P", "2i", 0.4394, 0.3945, 0.4386], ["S", "2i", 0.1725, 0.0061, 0.2682], ["S", "2i", 0.1343, 0.2459, 0.9705], ["S", "2i", 0.1737, 0.3054, 0.5632], ["S", "2i", 0.3414, 0.8087, 0.5712], ["S", "2i", 0.3814, 0.8397, 0.9413], ["S", "2i", 0.4175, 0.5163, 0.2545]], "relaxed_in": "r²SCAN+rVV10", "starting_structure": "a calculated one from the Materials Project"}, "ground_state": {"method": "r²SCAN+rVV10", "program": "our DFT code", "energy_above_hull_meV_per_atom": 50, "magnetic_order": "ferromagnetic", "kind_of_order_is_decided_in_this_method": false}, "notes_on_the_results": {"notes": ["The remaining notes are on the crystal's structure and ground state.", "The crystal's relaxation moved far from the starting structure.", "The crystal lies 50 meV per atom above another structure of this formula, a measured one (COD 1526108) in space group P-1 too but with its atoms arranged differently.", "The magnetic order is undecided, since the lowest states are too close to rank with confidence. DFT often gives a metal weak moments that the real one lacks, so this one's may not be real.", "Spin–orbit coupling takes the ground state's density of states at the Fermi level from 0.52 to 0.89 per eV per atom. So large a change may come from a sharp peak, and is then unreliable."]}, "run_times": {"this_property": ["Our DFT code, r²SCAN+rVV10 single point with Bader charges (20 atoms, 192 k-points, spin-polarised): 4.4 min on 32 vCPUs (AMD EPYC)."]}}